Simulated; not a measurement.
{"formula": "CuNi2SeS2", "space_group": "Cmc2_1", "property": "magnetic ground state among collinear orders", "method": {"name": "r²SCAN", "program": "dft", "known_error": "On metals of V to Ni other than oxides and halides in our tests, it told rightly whether a magnet has a net moment or is an antiferromagnet in 82 of 96, made strong magnets' net moments 14% too large on average, and gave moments to 13 of 22 that have no magnetic order. Its competing phases and elements may have used any of our builds. Put on one zero, their energies agreed within 0.13 meV per atom in nine of ten, but about one magnetic run in fifty ended in another state."}, "notes": ["The moments are spins alone, and a site's is that within a sphere whose radius is about 0.4 of its atom's shortest bond.", "Plain r²SCAN's moments in the antiferromagnetic metals that we tested were about right where the measured ones are large, but 1 to 2 μB too high where those are about 2 μB or less. Plain r²SCAN also gives moments, small or large, to many metals that have no magnetic order.", "Without a U, r²SCAN can turn an insulating sulfide or selenide with moments into a metal, as r²SCAN did GaV₄S₈ in our tests, though most such metals had no gap in HSE06 either."], "caution": "Some of these results are doubtful; see the notes after them.", "structure": {"cell": {"a": 10.837, "b": 6.172, "c": 6.313}, "sites": [["Cu", "4a", 0, 0.1812, 0], ["Ni", "8b", 0.1744, 0.3594, 0.4898], ["Se", "4a", 0, 0.1872, 0.6239], ["S", "8b", 0.1739, 0.3206, 0.1388]], "relaxed_in": "r²SCAN", "starting_structure": "a calculated one from the Alexandria database"}, "values": {"magnetic_order": "antiferromagnetic", "kind_of_order_is_decided_in_this_method": true, "net_moment_μB_per_formula_unit": 0.0, "site_moments_μB": {"Ni": [0.96, -0.96]}, "list_of_orders": [{"order": "the ground state's order (spins opposed in all of the Ni–Ni pairs at 3.49 Å, none at 3.60 Å and all at 3.78 Å)", "energy_meV_per_magnetic_atom": -68}, {"order": "spins opposed in all of the Ni–Ni pairs at 3.49 Å, all at 3.60 Å and all at 3.78 Å", "energy_meV_per_magnetic_atom": -59}, {"order": "spins opposed in none of the Ni–Ni pairs at 3.49 Å, all at 3.60 Å and all at 3.78 Å", "energy_meV_per_magnetic_atom": -34}, {"order": "spins opposed in all of the Ni–Ni pairs at 3.49 Å, none at 3.60 Å and none at 3.78 Å", "energy_meV_per_magnetic_atom": -28}, {"order": "parallel spins", "energy_meV_per_magnetic_atom": 0}]}, "ground_state": {"method": "r²SCAN", "program": "dft", "energy_above_hull_meV_per_atom": 80}, "notes_on_the_results": {"notes": ["By their coarse meshes of k-points, the list's energies can be several meV off.", "Spins are opposed in all of the Ni–Ni pairs at 3.49 Å and in none at 3.60 Å. The spins form alternating (100) layers, 1.6 to 3.8 Å apart.", "This is the lowest state found from 22 collinear starts. The list's distances and energies, per Ni, are from rougher runs with fewer k-points, on one structure close to the final one. With the two compared states relaxed and with the full k-points, this state lies 46 meV per Ni below parallel spins. The list leaves out further states, from −21 up."]}}